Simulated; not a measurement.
{"formula": "Pd2GeO6", "space_group": "Pnnm", "property": "band gap", "method": {"name": "HSE06, without phonons or spin–orbit coupling, but for the values that name the coupling", "program": "dft", "known_error": "We have no test on such crystals, and in our tests on nine compounds of Pd, Pt or Ir without moments, none an oxide, fluoride or chloride, HSE06 missed the measured gap by 0.3 eV on average, either way."}, "notes": ["HSE06's band edges were sought on its k-mesh, at points where the ground state's bands lie at or near their edges, and where its own levels pointed to a narrower gap. So a place that symmetry doesn't fix is usually taken from those bands, and is only rough.", "Coordinates of k are in the reciprocal axes of the conventional cell."], "structure": {"cell": {"a": 4.321, "b": 5.057, "c": 8.546}, "sites": [["Pd", "4e", 0, 0, 0.1779], ["Ge", "2c", 0, 0.5, 0], ["O", "4g", 0.2214, 0.1767, 0], ["O", "8h", 0.2482, 0.6688, 0.1539]], "relaxed_in": "r²SCAN", "starting_structure": "a calculated one from the Open Quantum Materials Database"}, "values": {"band_gap_eV": 1.81, "gap_type": "indirect", "valence_top_at": "zone-boundary point k = (0, 0.5, 0.5)", "conduction_bottom_at": "near k = (0, 0.28, 0)", "least_direct_gap_eV": 1.98, "least_direct_gap_at": "near k = (0.1, 0.33, 0)", "band_gap_with_spin_orbit_eV": 1.79}, "ground_state": {"method": "r²SCAN", "program": "dft", "energy_above_hull_meV_per_atom": 47, "band_gap_eV": 0.53, "magnetic_order": "none"}, "notes_on_the_results": {"notes": ["The gap with spin–orbit coupling is HSE06's, less the 0.02 eV that the coupling takes from the gap in r²SCAN on this structure."]}, "run_times": {"this_property": ["HSE06 single point with band energies (18 atoms, 108 k-points, bands at 9 k-points): 40 s on 16 vCPUs (AMD EPYC).", "r²SCAN+SOC single point with band energies (18 atoms, 80 k-points, with a search for the band edges over many further k-points): 14 s on 16 vCPUs (AMD EPYC).", "Together these used 14 vCPU-minutes.", "Of these, the runs added for a study of the band edges with spin–orbit coupling (methods run: r²SCAN+SOC) used 3.7 vCPU-minutes.", "A calculation may also rest on runs that weren't added for it."]}}